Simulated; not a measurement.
{"material": "amorphous Ta₉₂Zr₈ oxide", "nominal_atomic_percent": {"O": 71.1, "Ta": 26.59, "Zr": 2.31}, "how_its_cells_were_made": "The learned potential PET-MAD-S 1.6 cooled 6 melts of about 98 atoms (starting temperature 3900 to 4400 K) at 85 to 97 K/ps, with its pressure corrected to DFT's, to 45% of their starting temperature, and then to 300 K in a few ps. VASP, in r²SCAN+rVV10 without spin, then relaxed each glass's atoms and volume at 0 K. Springs kept the hot anions from pairing. So fast a quench leaves more disorder than a real glass has, and the composition may really crystallise or unmix.", "cell": "Number 3 of 6. One cell's values scatter about the glass's.", "atoms_in_the_cell": {"O": 69, "Ta": 26, "Zr": 2}, "structure": {"method": "A learned potential's quench, last relaxed in r²SCAN+rVV10 by our DFT code.", "cubic_cell_side_angstrom": 11.156, "positions_angstrom": {"O": [[3.02, 0.58, 1.53], [5.26, 3.76, 4.04], [5.8, 0.16, 2.48], [5.51, 9.22, 7.89], [0.37, 6.77, 1.74], [3.04, 10.59, 7.65], [7.75, 0.49, 0.49], [7.71, 6.75, 3.55], [8.89, 7.01, 1.19], [5.09, 11.1, 10.99], [8.83, 2.79, 0.83], [6.69, 3.3, 10.45], [11.14, 10.97, 9.7], [9.33, 10.4, 3.56], [4.01, 4.49, 10.6], [6.98, 9.12, 4.72], [1.16, 4.13, 1.96], [0.46, 1.62, 7.79], [5.25, 7.18, 3.86], [9.38, 0.99, 5.48], [7.37, 5.26, 8.16], [3.92, 7.98, 6.36], [6.36, 6.13, 10.99], [9.66, 2.28, 9.42], [0.34, 3.88, 6.37], [6.9, 1.57, 4.29], [7.5, 7.85, 7.27], [3.68, 9.27, 9.99], [2.61, 6.85, 3.25], [9.91, 4.78, 2.85], [7.82, 4.45, 4.52], [6.96, 4.65, 1.97], [2.54, 10.56, 5.15], [1.82, 9.7, 0.33], [1.18, 6.22, 10.33], [9.0, 9.88, 8.39], [2.89, 2.06, 6.56], [10.02, 5.09, 8.5], [7.83, 9.14, 1.69], [10.31, 4.81, 0.1], [8.81, 3.06, 6.88], [10.29, 2.11, 2.93], [5.14, 2.77, 1.51], [5.62, 8.42, 1.16], [3.26, 7.02, 9.03], [7.2, 0.73, 9.17], [7.06, 9.25, 10.28], [1.61, 8.75, 8.59], [0.27, 2.1, 0.4], [0.84, 1.33, 5.08], [8.69, 7.14, 9.91], [3.73, 1.33, 3.87], [2.36, 4.37, 4.36], [8.96, 5.76, 6.21], [11.08, 8.31, 10.4], [6.37, 2.85, 6.63], [3.12, 7.3, 0.66], [3.57, 9.33, 2.79], [0.83, 10.81, 3.04], [10.35, 7.73, 7.73], [9.76, 7.79, 4.21], [4.77, 5.63, 2.0], [7.05, 11.06, 6.71], [2.89, 4.82, 7.36], [2.46, 1.14, 9.9], [6.04, 5.83, 5.78], [0.14, 5.91, 4.65], [0.99, 3.57, 9.22], [0.32, 10.32, 6.97]], "Ta": [[8.81, 6.69, 8.03], [0.61, 1.58, 9.8], [8.36, 8.82, 3.53], [6.4, 10.44, 1.0], [10.44, 3.42, 7.89], [10.53, 3.47, 1.49], [7.38, 7.63, 0.2], [7.18, 10.16, 8.48], [3.6, 8.81, 8.02], [10.51, 6.66, 0.2], [2.03, 8.06, 10.45], [7.25, 4.5, 6.48], [7.65, 1.48, 5.98], [8.04, 2.01, 10.51], [3.17, 10.96, 11.01], [1.25, 5.6, 3.18], [4.12, 7.53, 2.25], [2.67, 10.89, 3.29], [5.3, 2.02, 3.23], [10.58, 0.69, 3.99], [5.6, 4.41, 0.5], [6.18, 5.39, 3.51], [1.78, 0.44, 6.58], [10.91, 9.42, 8.5], [9.35, 5.86, 4.3], [2.17, 3.72, 6.07]], "Zr": [[2.54, 5.06, 9.37], [5.87, 7.88, 5.91]]}}, "density": {"method": "The volume that VASP's r²SCAN+rVV10 gave after the learned potential's quench.", "known_error": "It was 4% from the measured density (root mean square) in 45 oxide glasses and dense films.", "g_per_cm3": 7.16}, "thermal_conductivity": {"method": "Calculated by the harmonic theory of Allen and Feldman, in r²SCAN+rVV10 without spin, by our plane-wave PAW DFT code. That relaxed the cell's atoms again at its volume, to 0.003 eV/Å, and found its force constants by perturbation theory, at 500 eV and Γ. They were interpolated to 4×4×4 wavevectors, with the long-ranged forces of the Born charges. A mode's diffusivity sums its couplings to the others by the heat flux, and we gave that sum's delta function a Gaussian's standard deviation of 1.1 meV, which is four spacings of the lower half of the modes. The modes have Bose–Einstein statistics, and the structure is frozen at every temperature. Anharmonicity, the long free paths of sound waves, any electrons' heat and a film's interfaces are left out.", "known_error": "It usually reads low, and it failed its check on films. For about 55 bulk oxide glasses at room temperature, it gave a median 0.8 of the measured value, and 0.65 to 1.1 for eight in ten. About a quarter of those were measured as diffusivities, which we multiplied by our own heat capacities. For 19 oxide and nitride films the median was 0.8 too, but that range was 0.5 to 1.6, and it predicted the changes between one laboratory's films no better than assuming none. In–Zn and In–Ga–Zn oxides read 0.45 to 0.75, and no oxide of Hf or Zr could be checked. Other temperatures are nearly unchecked, and the cold values can be much lower still, as Si₃N₄'s was at 100 K.", "cautions": ["Some of these results are doubtful; see the notes after them."], "at_300_k_w_per_m_k": 0.645, "along_x_y_and_z_at_300_k_w_per_m_k": [0.626, 0.701, 0.609], "by_temperature_w_per_m_k": {"100 K": 0.343, "150 K": 0.459, "200 K": 0.541, "250 K": 0.601, "300 K": 0.645, "400 K": 0.704, "500 K": 0.738, "600 K": 0.759}, "notes_on_the_results": {"cautions": ["In this cell, some interpolated modes away from Γ are imaginary, and are left out."]}}, "dielectric_response": {"method": "Perturbation theory in r²SCAN+rVV10 by our DFT code, on a shifted 2×2×2 mesh, with the ions' part from the harmonic modes at Γ. One soft mode can dominate that part in a cell.", "known_error": "These weren't themselves checked against measurements. In 356 oxide cells both constants were a median 2% above those of a method in VASP, whose static constant erred by about 25% against measured oxides. That one was 1.6 to 1.8 times too high for five of nine films with much La or Zr, and only 0.4 to 0.6 of the four highest measured constants, those of Nb₂O₅, SrTa₂O₆, LaLuO₃ and a bismuth borate.", "electronic_dielectric_constant": 4.22, "static_dielectric_constant": 20.9, "mean_born_charges_e": {"O": -2.52, "Ta": 6.27, "Zr": 5.48}}, "run_times": ["r²SCAN+rVV10 relaxation, perturbation theory with a field and Allen–Feldman sums in our DFT code (97 atoms): 572 s on 16 vCPUs (AMD EPYC)."]}